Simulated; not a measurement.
{"formula": "Bi2MgSe4", "space_group": "R-3m", "property": "point defect", "of": {"defect": "Pb on Bi's site"}, "method": {"name": "r²SCAN+rVV10 supercell at one k-point, searched from several starting structures in PBEsol, corrected for its size, and set against HSE06's band edges", "program": "VASP 6.6.1, with our DFT code for the band edges and the permittivity, and pydefect 0.10.1 for the correction", "known_error": "Twenty-four acceptors' levels were 0.26 eV from measured ones on average, and mostly too deep; formation energies were 0.5 eV off for Schottky and Frenkel pairs, nearly all in halides, and a like calculation of neutral oxygen vacancies was 0.8 eV off."}, "notes": ["Charges from +1 to −1 were calculated, in a supercell of 49 atoms whose images lie 10.8 Å apart. There, at one mean-value k-point, away from Γ, VASP relaxed eight defect structures with PBEsol, and then, with r²SCAN+rVV10, the best at each charge that the defect held. A relaxation stops, often at its first step in the second functional, once it is predicted to gain under 4 meV more in the first or 8 meV in the second, and that gain is counted. One that runs out of steps may have up to 50 meV left. The size correction (after Kumagai and Oba) uses a static permittivity of 14 to 53 by axis.", "Spin–orbit coupling is left out, and could move a level in the 6p shell of Pb by half an eV or more, though hardly one in its 6s shell.", "Only the nearest neighbours are listed, so longer bonds may be left out.", "The remaining notes are on the crystal's structure and ground state.", "The ground state's two gaps alone don't show whether spin–orbit coupling has inverted the bands.", "Without spin–orbit coupling, the gap in r²SCAN+rVV10 of a compound of Pb, Bi or Po can be far wider than the real one, as it is in PbTe and Bi₂Te₃.", "With spin–orbit coupling a gap in r²SCAN+rVV10 is usually too narrow, unless the bands are inverted, so it needn't be nearer the real one than the gap without."], "caution": "Some of these results are doubtful; see the notes after them.", "structure": {"cell": {"a": 4.072, "c": 39.001}, "sites": [["Mg", "3a", 0, 0, 0], ["Bi", "6c", 0, 0, 0.4226], ["Se", "6c", 0, 0, 0.1296], ["Se", "6c", 0, 0, 0.2958]], "relaxed_in": "r²SCAN+rVV10", "starting_structure": "a guess, made by putting other elements into a known structure and scaling its cell"}, "values": {"host_band_gap_eV": 1.2, "stable_charges": [0, -1], "transition_levels": [{"charges": "0/-1", "above_valence_band_eV": 0.01, "below_conduction_band_eV": 1.19, "kind": "shallow acceptor"}], "formation_energy_with_fermi_level_at_valence_band_top_eV": {"0": 0.58, "-1": 0.59}, "formation_energy_with_fermi_level_in_mid_gap_eV": -0.01, "growth_for_these_energies": {"favours_the_defect": "most", "chemical_potentials_from_elements_at_0_K_eV": {"Pb": -1.27, "Bi": -1.0}, "in_equilibrium_with": ["the phases into which the crystal would decompose, in its place", "solid Bi₂Se₃ from the Materials Project", "solid MgSe from the Materials Project", "solid MgSe₂ from the Materials Project", "solid PbSe from the Materials Project"]}}, "ground_state": {"method": "r²SCAN+rVV10", "program": "our DFT code", "energy_above_hull_meV_per_atom": 12, "magnetic_order": "none"}, "notes_on_the_results": {"notes": ["Aligned by the mean electrostatic potential, HSE06's valence-band top lies 0.17 eV below r²SCAN+rVV10's, and its conduction-band bottom 0.02 eV above r²SCAN+rVV10's, whose gap is 1.01 eV with the supercell's settings. These values leave out spin–orbit coupling, which narrows the ground state's gap by 0.65 eV. Unless it is said below, a deep level stays put while those edges move, so its depth changes by that edge's shift.", "The level (0/−1) is shallow: no deeper state of its hole was found by a search that began in PBEsol, and a hydrogen-like model with a calculated band mass of 0.51 free-electron masses binds it by under 0.01 eV.", "At a charge of −1, it has 6 Se at 2.92 to 3.18 Å, where Bi had 6 Se at 2.83 to 3.10 Å.", "These energies put the crystal 12 meV per atom above its competing phases of other formulas, which is within the functional's error, so it is taken as level with them, which narrows the chemical potentials' range or fixes them.", "With the Fermi level at the valence-band top, the formation energy is 0.99 eV at a charge of +1. By these runs that charge is never stable, and in a larger cell the defect may not keep it.", "With the Fermi level less than 0.61 eV below the conduction-band bottom its energy is below zero, so it would form until it had pushed the Fermi level back."]}, "run_times": {"this_property": ["Our DFT code, r²SCAN single point, 2 runs (7 atoms): 7 s (64 k-points) and 13 s (256 k-points) on 4 vCPUs (AMD EPYC).", "Our DFT code, r²SCAN single point with band energies, 2 runs (7 atoms, 64 k-points): 6 s (bands at 3 k-points) and 12 s (bands at 48 k-points) on 4 vCPUs (AMD EPYC).", "Our DFT code, HSE06 single point with band energies (7 atoms, 100 k-points, bands at 3 k-points): 56 s on 16 vCPUs (AMD EPYC).", "Our DFT code, r²SCAN single point with band energies (7 atoms, 98 k-points, bands at 4 k-points): 7 s on 4 vCPUs (AMD EPYC).", "Our DFT code, r²SCAN DFPT Γ-point phonons, permittivity and Born charges with their ground state (7 atoms, 128 k-points, 432-point k-mesh for the density and further k-points of its own for the field's response): 67 s on 16 vCPUs (AMD EPYC).", "pydefect, finite-size charge corrections, 9 runs: 2 to 4 s each on 4 vCPUs, summing to 23 s.", "Its runs, timed or not, include those on the perfect crystal, and any on an element, but not those behind its hull of competing phases."]}}